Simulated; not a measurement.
{"property": "hyperfine couplings of a paramagnetic defect, as ESR and ENDOR would see them", "host": "hafnon, HfSiO₄", "formula": "HfSiO4", "defect": "Al on a site of Si next to Si on a site of Hf", "symbol": "Al_Si–Si_Hf", "charge": -2, "spin_S": "1/2", "method": "Every coupling is calculated by DFT, and not measured, in the plane-wave PAW program VASP 6.6.1 (a patched build), with the tensors as in Szász, Hornos, Marsman and Gali (Phys. Rev. B 88, 075202). Each is under its method's name: the screened hybrid HSE06; DD-PBE0, an unscreened hybrid with a share of 1/ε∞ = 0.269 of exact exchange (with ε∞ from r²SCAN in our DFT code); the meta-GGA r²SCAN; or the GGA PBEsol. With less exact exchange a trapped carrier tends to spread further. The cell has 180 sites, on r²SCAN's lattice from our DFT code, with the Γ point alone, a cutoff of 400 eV and the PAW files Al_GW, Hf_sv, O and Si_GW. The starting structure and the spin came from an earlier search over sites, shapes and spins, in r²SCAN and HSE06 in our DFT code. HSE06 relaxed it at that spin, aiming at forces under 0.05 eV/Å. Each method was then made self-consistent at that one structure and spin, from HSE06's orbitals. The contact term includes VASP's perturbative term for the core's polarisation at O, which VASP finds with a GGA's potential in every method. It leaves out the frozen core's polarisation at Al, Hf and Si. No quadrupole coupling is given for Hf, as the field gradient there depends too much on the PAW file or on spin–orbit coupling. The calculation is scalar-relativistic, with no spin–orbit coupling, and so has no g shift and no orbital term. It has no vibrations either. Nuclear spins, moments and abundances are from EasySpin's table, after Stone (IAEA INDC(NDS)-0658 and 0650).", "lab_check": "For nuclei other than transition-metal guests' own, the method passed its check against 73 measured couplings of 45 centres: HSE06's median error in a coupling's size was 7%, with 65 within 30%. DD-PBE0's was 7%, r²SCAN's 10% and PBEsol's 19%. HSE06's median error in 16 measured quadrupole couplings' sizes was 8%, and 58 of 71 centres had the point group of their source's model. Signs weren't checked, and many of the measured values were read from abstracts or from others' tables. Another 8 measured centres have no finished calculation.", "known_error": "In tests in HSE06 on a few centres, the largest coupling of the atom with the most spin changed by up to 7% in a cell twice as large (5 centres, in SiC, AlN, Si₃N₄ and HfO₂), by up to 3% with a higher cutoff and finer grids (9 centres), and by under 1% when relaxed further (10). In the first two of those tests, weaker couplings changed by up to 11% and 6%. All of those were at the Γ point. For five more centres in smaller cells of InGaZnO₄, In₂O₃ and ZnO, three of them at a mean-value point, the higher cutoff and finer grids changed none by over 4%. In narrower gaps the spin reaches further, and the errors are larger: for Se⁺ in Si, in PBEsol, 512 sites on a mesh changed the nearest Si's coupling by about 20%, and a weaker one by over a factor of two. Each PAW file was tested on a few small radicals or free ions, against all-electron X2C in PySCF in the same functional, with the coupling's operator by our own code. Each isotope below has VASP's error in a for the worst test with s-like spin, and for the worst with pure p or d spin, whose a comes from polarisation alone, where there was such a test. Those errors are percentages of the all-electron HSE06 value, and a positive one lies on the side away from zero. With p or d spin, much of r²SCAN's and PBEsol's difference from HSE06 in a is this error in the core's treatment, so b and the atoms' spins compare the functionals more fairly. The field gradients weren't tested in that way. Quadrupole couplings of B, Zn, Ga, Ge and In may be somewhat off. Searching 61 defects again, with three times the random moves, found a lower state at 7 of their 183 stable charges (4%).", "definitions": "Couplings are for H = S·A·I, with the state's whole spin S, and include the sign of the isotope's magnetic moment. The isotropic part a is the contact term. The axial part b is half of the dipolar principal value of largest size, so an axial tensor has a + 2b along its axis and a − b across it. At g = 2, 28.0 MHz splits a line by 1 mT. Vzz is the electric field gradient's principal value of largest size, and η is |Vxx − Vyy|/|Vzz|. In the methods other than HSE06, b and Vzz are from the principal values whose axes lie nearest to HSE06's. An atom's spin is the net spin, in electrons, of all the space that is nearer to it than to any other atom, so a vacancy's is shared among its neighbours. The parts by angular momentum are those within its PAW sphere, which misses much of a diffuse orbital and can take in some of a neighbour's. Places are in Å from the defect's middle. They and the axes are in the Cartesian frame of the primitive cell below. A small v is a vacancy.", "notes": ["The quadrupole coupling of Al may be somewhat too small, through its PAW file."], "structure_in_HSE06": {"in_words": "One Si lies 0.63 Å from an 8-fold site of Hf, with 3 O at 1.67 to 1.77 Å. One Al lies on a 4-fold site of Si, with 4 O at 1.72 to 1.75 Å. Those two atoms are 3.34 Å apart.", "atoms_as_element_x_y_z_spin": ["Si 1.40 -0.13 -0.91 0.62", "Al -1.40 0.13 0.91 0.00", "O -0.16 0.03 -0.33 0.05", "O -1.42 -1.12 2.09 0.00", "O -1.39 1.39 2.08 0.00", "O -2.66 0.15 -0.28 0.00", "O 1.71 -1.85 -1.03 0.05", "O 0.71 0.07 -2.52 0.03", "O 1.78 2.26 -0.97 0.06", "O 3.18 0.10 -2.67 0.03", "O 1.80 -1.15 1.46 0.03", "O 4.05 0.12 -0.22 0.05", "Si 1.93 0.14 -3.63 0.00", "O 1.82 1.47 1.54 0.02"]}, "spin_on_all_atoms_by_element": {"HSE06": {"Al": 0.0, "Hf": 0.01, "O": 0.35, "Si": 0.64}, "DD-PBE0": {"Al": 0.0, "Hf": 0.01, "O": 0.35, "Si": 0.64}, "r²SCAN": {"Al": 0.0, "Hf": 0.01, "O": 0.34, "Si": 0.65}, "PBEsol": {"Al": 0.0, "Hf": 0.02, "O": 0.37, "Si": 0.61}}, "isotopes": {"²⁹Si": {"I": "1/2", "γ/2π_MHz/T": -8.465, "natural_abundance_percent": 4.6832, "tests_on_radicals": {"with s-like spin": {"all_electron_a_in_HSE06_MHz": -416, "VASP's_error_percent": {"HSE06": 1, "r²SCAN": -5, "PBEsol": 2}}, "with pure p spin": {"all_electron_a_in_HSE06_MHz": -145, "VASP's_error_percent": {"HSE06": 3, "r²SCAN": -15, "PBEsol": 8}}, "VASP's_error_in_b_in_HSE06_percent": -1}}, "²⁷Al": {"I": "5/2", "γ/2π_MHz/T": 11.103, "Q_barn": 0.1466, "natural_abundance_percent": 100.0, "tests_on_radicals": {"with s-like spin": {"all_electron_a_in_HSE06_MHz": 640, "VASP's_error_percent": {"HSE06": -1, "r²SCAN": -5, "PBEsol": 0}}, "with pure p spin": {"all_electron_a_in_HSE06_MHz": -118, "VASP's_error_percent": {"HSE06": 4, "r²SCAN": 11, "PBEsol": -4}}, "VASP's_error_in_b_in_HSE06_percent": 0}}, "¹⁷O": {"I": "5/2", "γ/2π_MHz/T": -5.774, "Q_barn": -0.0256, "natural_abundance_percent": 0.038, "tests_on_radicals": {"with s-like spin": {"all_electron_a_in_HSE06_MHz": -275, "VASP's_error_percent": {"HSE06": 3, "r²SCAN": 15, "PBEsol": 6}}, "with pure p spin": {"all_electron_a_in_HSE06_MHz": -58.8, "VASP's_error_percent": {"HSE06": 5, "r²SCAN": 69, "PBEsol": 19}}, "VASP's_error_in_b_in_HSE06_percent": 2}}, "¹⁷⁷Hf": {"I": "7/2", "γ/2π_MHz/T": 1.728, "Q_barn": 3.37, "natural_abundance_percent": 18.6, "tests_on_radicals": {"with pure d spin": "none", "with s-like spin": {"all_electron_a_in_HSE06_MHz": 511, "VASP's_error_percent": {"HSE06": 10, "r²SCAN": 10, "PBEsol": 12}}, "VASP's_error_in_b_in_HSE06_percent": -7}}}, "about_the_shells": "No symmetry was imposed on the runs. The approximate point group has those of the crystal's operations that keep the nearby atoms within 0.07 Å (0.2 Å in a flexible network, if its bonds match), and the main spins and their couplings within 15%, in HSE06 or on a mesh if one was run. Spins and tensors are averaged over it, since the supercell and its k-point often have less symmetry than the defect. Where they split like nuclei by more than that, the group found is too low. A shell is the nuclei of one element that lie about as far from the defect's middle and whose principal values match within about 5% of the largest, by symmetry or by chance. Its values are their mean, and its place, neighbours and axis are those of one of them. Only the defect's own atoms, those with the most spin and the most strongly coupled are given, and none that lies nearly as close to the defect's image in the next cell. The values are for one frozen structure, whose spin can be gathered on fewer atoms than ESR finds. A real centre that hops or tunnels between like distortions shows their average, and one on another of the host's sites may differ.", "approximate_point_group": "C1", "shells": [{"nucleus": "²⁹Si", "count": 1, "role": "the defect's own and the one with the most spin in HSE06", "place_Å": "1.40 -0.13 -0.91", "neighbours": "3 O at 1.67 to 1.77 Å", "spin_on_each_atom": {"HSE06": 0.624, "DD-PBE0": 0.626, "r²SCAN": 0.63, "PBEsol": 0.587}, "spin_in_its_sphere_in_HSE06": {"s": 0.252, "p": 0.159, "d": 0.004}, "isotropic_a_MHz": {"HSE06": -2403, "DD-PBE0": -2417, "r²SCAN": -2384, "PBEsol": -2277}, "axial_b_MHz": {"HSE06": -53.9, "DD-PBE0": -54.3, "r²SCAN": -53.9, "PBEsol": -48.2}, "principal_values_in_HSE06_MHz": [-2511, -2351, -2348], "axis_of_b_in_HSE06": "0.80 0.45 0.39"}, {"nucleus": "²⁷Al", "count": 1, "role": "the defect's own", "place_Å": "-1.40 0.13 0.91", "from_the_nearest_atom_with_the_most_spin_Å": 3.34, "neighbours": "4 O at 1.72 to 1.75 Å", "spin_on_each_atom": {"HSE06": 0.002, "DD-PBE0": 0.002, "r²SCAN": 0.001, "PBEsol": 0.002}, "spin_in_its_sphere_in_HSE06": {"p": 0.001, "d": 0.001}, "isotropic_a_MHz": {"HSE06": 1.57, "DD-PBE0": 1.53, "r²SCAN": 1.23, "PBEsol": 1.95}, "axial_b_MHz": {"HSE06": 0.66, "DD-PBE0": 0.66, "r²SCAN": 0.62, "PBEsol": 0.68}, "principal_values_in_HSE06_MHz": [2.89, 1.06, 0.77], "axis_of_b_in_HSE06": "-0.62 0.15 0.77", "quadrupole_coupling_eQVzz/h_MHz": {"HSE06": -9.32, "DD-PBE0": -9.34, "r²SCAN": -8.84, "PBEsol": -9.05}, "η_in_HSE06": 0.53}, {"nucleus": "¹⁷O", "count": 1, "place_Å": "1.78 2.26 -0.97", "from_the_nearest_atom_with_the_most_spin_Å": 2.42, "neighbours": "1 Si at 1.60 Å and 1 Hf at 2.14 Å", "spin_on_each_atom": {"HSE06": 0.063, "DD-PBE0": 0.063, "r²SCAN": 0.062, "PBEsol": 0.066}, "spin_in_its_sphere_in_HSE06": {"s": 0.01, "p": 0.036}, "isotropic_a_MHz": {"HSE06": -90.9, "DD-PBE0": -91.3, "r²SCAN": -96.5, "PBEsol": -87.2}, "core's_part_of_a_in_HSE06_MHz": 4.6, "axial_b_MHz": {"HSE06": -7.42, "DD-PBE0": -7.43, "r²SCAN": -7.45, "PBEsol": -7.49}, "principal_values_in_HSE06_MHz": [-106, -83.5, -83.4], "axis_of_b_in_HSE06": "-0.01 1.00 -0.01", "quadrupole_coupling_eQVzz/h_MHz": {"HSE06": 2.66, "DD-PBE0": 2.65, "r²SCAN": 2.49, "PBEsol": 2.48}, "η_in_HSE06": 0.82}, {"nucleus": "¹⁷O", "count": 1, "place_Å": "1.71 -1.85 -1.03", "from_the_nearest_atom_with_the_most_spin_Å": 1.76, "neighbours": "2 Si at 1.65 to 1.76 Å and 1 Hf at 2.35 Å", "spin_on_each_atom": {"HSE06": 0.052, "DD-PBE0": 0.052, "r²SCAN": 0.05, "PBEsol": 0.052}, "spin_in_its_sphere_in_HSE06": {"s": 0.009, "p": 0.034}, "isotropic_a_MHz": {"HSE06": -86.9, "DD-PBE0": -87.1, "r²SCAN": -87.3, "PBEsol": -85.7}, "core's_part_of_a_in_HSE06_MHz": 4.62, "axial_b_MHz": {"HSE06": -7.74, "DD-PBE0": -7.76, "r²SCAN": -7.59, "PBEsol": -7.39}, "principal_values_in_HSE06_MHz": [-102, -79.3, -79.1], "axis_of_b_in_HSE06": "0.22 0.97 0.07", "quadrupole_coupling_eQVzz/h_MHz": {"HSE06": -4.81, "DD-PBE0": -4.81, "r²SCAN": -4.63, "PBEsol": -4.49}, "η_in_HSE06": 0.77}, {"nucleus": "¹⁷O", "count": 1, "place_Å": "-0.16 0.03 -0.33", "from_the_nearest_atom_with_the_most_spin_Å": 1.67, "neighbours": "1 Si at 1.67 Å, 1 Al at 1.75 Å and 1 Hf at 2.22 Å", "spin_on_each_atom": {"HSE06": 0.051, "DD-PBE0": 0.051, "r²SCAN": 0.049, "PBEsol": 0.052}, "spin_in_its_sphere_in_HSE06": {"s": 0.006, "p": 0.038}, "isotropic_a_MHz": {"HSE06": -56.6, "DD-PBE0": -56.7, "r²SCAN": -57.5, "PBEsol": -55.8}, "core's_part_of_a_in_HSE06_MHz": 5.9, "axial_b_MHz": {"HSE06": -8.69, "DD-PBE0": -8.72, "r²SCAN": -8.48, "PBEsol": -8.37}, "principal_values_in_HSE06_MHz": [-73.9, -48.2, -47.6], "axis_of_b_in_HSE06": "0.98 0.17 0.10", "quadrupole_coupling_eQVzz/h_MHz": {"HSE06": -3.64, "DD-PBE0": -3.64, "r²SCAN": -3.45, "PBEsol": -3.36}, "η_in_HSE06": 0.8}, {"nucleus": "¹⁷O", "count": 1, "place_Å": "4.05 0.12 -0.22", "from_the_nearest_atom_with_the_most_spin_Å": 2.75, "neighbours": "1 Si at 1.59 Å and 1 Hf at 2.07 Å", "spin_on_each_atom": {"HSE06": 0.048, "DD-PBE0": 0.048, "r²SCAN": 0.048, "PBEsol": 0.051}, "spin_in_its_sphere_in_HSE06": {"s": 0.006, "p": 0.021}, "isotropic_a_MHz": {"HSE06": -53.1, "DD-PBE0": -53.5, "r²SCAN": -58.1, "PBEsol": -51.5}, "core's_part_of_a_in_HSE06_MHz": 2.63, "axial_b_MHz": {"HSE06": -4.44, "DD-PBE0": -4.46, "r²SCAN": -4.6, "PBEsol": -4.69}, "principal_values_in_HSE06_MHz": [-62.0, -48.8, -48.6], "axis_of_b_in_HSE06": "1.00 0.02 0.04", "quadrupole_coupling_eQVzz/h_MHz": {"HSE06": -2.7, "DD-PBE0": -2.71, "r²SCAN": -2.57, "PBEsol": -2.44}, "η_in_HSE06": 0.21}, {"nucleus": "¹⁷O", "count": 1, "place_Å": "0.71 0.07 -2.52", "from_the_nearest_atom_with_the_most_spin_Å": 1.77, "neighbours": "2 Si at 1.65 to 1.77 Å and 1 Hf at 2.25 Å", "spin_on_each_atom": {"HSE06": 0.031, "DD-PBE0": 0.031, "r²SCAN": 0.029, "PBEsol": 0.032}, "spin_in_its_sphere_in_HSE06": {"s": 0.002, "p": 0.024}, "isotropic_a_MHz": {"HSE06": -17.3, "DD-PBE0": -17.5, "r²SCAN": -17.5, "PBEsol": -15.9}, "core's_part_of_a_in_HSE06_MHz": 4.21, "axial_b_MHz": {"HSE06": -5.87, "DD-PBE0": -5.87, "r²SCAN": -5.66, "PBEsol": -5.64}, "principal_values_in_HSE06_MHz": [-29.0, -11.5, -11.3], "axis_of_b_in_HSE06": "0.60 0.15 0.78", "quadrupole_coupling_eQVzz/h_MHz": {"HSE06": 4.09, "DD-PBE0": 4.08, "r²SCAN": 3.87, "PBEsol": 3.79}, "η_in_HSE06": 0.49}, {"nucleus": "¹⁷⁷Hf", "count": 1, "place_Å": "-1.51 0.13 -2.09", "from_the_nearest_atom_with_the_most_spin_Å": 3.15, "neighbours": "8 O at 2.07 to 2.25 Å", "spin_on_each_atom": {"HSE06": 0.002, "DD-PBE0": 0.002, "r²SCAN": 0.002, "PBEsol": 0.003}, "spin_in_its_sphere_in_HSE06": {"d": 0.001}, "isotropic_a_MHz": {"HSE06": 4.85, "DD-PBE0": 4.78, "r²SCAN": 4.79, "PBEsol": 6.18}, "axial_b_MHz": {"HSE06": 0.3, "DD-PBE0": 0.29, "r²SCAN": 0.28, "PBEsol": 0.32}, "principal_values_in_HSE06_MHz": [5.44, 4.73, 4.37], "axis_of_b_in_HSE06": "0.86 -0.07 0.50"}], "agreement_between_methods": {"about": "Each is against HSE06. The overlap is 1 − Σ|s − s′|/Σ(|s| + |s′|) over all atoms, and is 1 where their spins are the same. The counts and the mean are over the shells above that have a principal value of 5 MHz or more in HSE06, and the mean is of the changes' sizes, in the principal value whose axis lies nearest to that of HSE06's largest. DD-PBE0 has nearly HSE06's share of exact exchange in this host, so their agreement is little test.", "DD-PBE0": {"overlap_of_the_atoms'_spins": 1.0, "shells_with_the_same_sign_of_a": "7 of 7", "same_strongest_shell": true, "mean_change_in_the_largest_principal_value_percent": 1}, "r²SCAN": {"overlap_of_the_atoms'_spins": 0.99, "shells_with_the_same_sign_of_a": "7 of 7", "same_strongest_shell": true, "mean_change_in_the_largest_principal_value_percent": 3}, "PBEsol": {"overlap_of_the_atoms'_spins": 0.96, "shells_with_the_same_sign_of_a": "7 of 7", "same_strongest_shell": true, "mean_change_in_the_largest_principal_value_percent": 7}}, "host_crystal": {"space_group": "I4_1/amd", "primitive_cell_Å": ["3.2906 3.2906 2.9854", "-3.2906 -3.2906 2.9854", "3.2906 -3.2906 -2.9854"], "supercell_matrix": [[3, 1, 1], [-1, 0, 2], [-2, -3, -2]], "nearest_image_Å": 13.7}, "run_times": ["a rough start in PBEsol or PBEsol+U, an HSE06 relaxation, and the couplings in HSE06 and then in the three other methods, in VASP (180 atoms): 9,210 s on 16 vCPUs (Intel Xeon)."]}